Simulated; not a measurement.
{"formula": "Ba2Pd4BiSb3", "space_group": "P-4m2", "property": "electric field gradients and quadrupole couplings", "method": {"name": "r²SCAN+rVV10", "program": "our DFT code", "known_error": "In our tests on 74 crystals, 83 quadrupole couplings of various elements lay typically 10% from the measured ones, and within 25% four times in five, though small ones can be far off."}, "notes": ["The gradients are for atoms at rest. Vzz is the tensor's principal value of largest size. A coupling is the size of eQVzz/h, for the isotope's tabulated quadrupole moment Q (Stone, IAEA, INDC(NDS)-0833, 2021, and for Bi arXiv:2503.19488). A site's number counts its element's sites in the structure's order. The gradients are calculated with harder PAW data than usual, which can change the gradients at elements other than Bi by about a tenth.", "Spin–orbit coupling is left out, which can move the gradients at and beside Bi and Sb. In our tests it moved some heavy elements' by next to nothing, and Bi's in Bi₂Se₃ by over half."], "caution": "Some of these results are doubtful; see the notes after them.", "structure": {"cell": {"a": 4.776, "c": 10.785}, "sites": [["Ba", "2g", 0, 0.5, 0.2417], ["Pd", "1a", 0, 0, 0], ["Pd", "1b", 0.5, 0.5, 0], ["Pd", "2g", 0, 0.5, 0.6308], ["Bi", "1c", 0.5, 0.5, 0.5], ["Sb", "1d", 0, 0, 0.5], ["Sb", "2g", 0, 0.5, 0.8799]], "relaxed_in": "r²SCAN+rVV10", "starting_structure": "a calculated one from the Alexandria database"}, "values": {"sites": {"Ba": {"Vzz_1e21_V_per_m2": 2.01, "asymmetry": 0.36, "isotope": "137Ba", "quadrupole_coupling_size_MHz": 11.5, "highest_NQR_line_MHz": 5.86}, "Pd1": {"Vzz_1e21_V_per_m2": 1.47, "asymmetry": 0.0, "isotope": "105Pd", "quadrupole_coupling_size_MHz": 23.4, "highest_NQR_line_MHz": 7.02}, "Pd2": {"Vzz_1e21_V_per_m2": 0.93, "asymmetry": 0.0, "isotope": "105Pd", "quadrupole_coupling_size_MHz": 14.9, "highest_NQR_line_MHz": 4.47}, "Pd3": {"Vzz_1e21_V_per_m2": -2.41, "asymmetry": 0.74, "isotope": "105Pd", "quadrupole_coupling_size_MHz": 38.4, "highest_NQR_line_MHz": 10.6}, "Bi": {"Vzz_1e21_V_per_m2": -61.6, "asymmetry": 0.0, "Vzz_axis": "along c", "isotope": "209Bi", "quadrupole_coupling_size_MHz": 629, "highest_NQR_line_MHz": 105}, "Sb1": {"Vzz_1e21_V_per_m2": -18.6, "asymmetry": 0.0, "isotope": "121Sb", "quadrupole_coupling_size_MHz": 244, "highest_NQR_line_MHz": 73.3}, "Sb2": {"Vzz_1e21_V_per_m2": 3.03, "asymmetry": 0.49, "isotope": "121Sb", "quadrupole_coupling_size_MHz": 39.8, "highest_NQR_line_MHz": 11.5}}}, "ground_state": {"method": "r²SCAN+rVV10", "program": "our DFT code", "energy_above_hull_meV_per_atom": 2, "magnetic_order": "none"}, "notes_on_the_results": {"notes": ["By Löwdin's projections, Bi's p orbital along the axis of Vzz holds 1.25 electrons, and the two across it 0.98 each on average. These counts move charge from anions to cations, so they compare only between sites with like neighbours, and to about 0.03 electron. In our tests such counts followed large changes of a gradient, but not always those of about 10%.", "The gradient at Pd1, Pd2 and Pd3 is what is left of large parts that cancel. In our repeats of gradients over 0.3 × 10²¹ V/m² that passed our other checks, our DFT code's and VASP's sizes differed by over a quarter at 3 of 36 sites of Pd and 12 of 55 of Pt.", "At Ba, Pd1, Pd2, Pd3, Sb1 and Sb2, a coarser mesh of k-points may change the gradient by up to a quarter, or by 0.04 × 10²¹ V/m² where it is small."]}, "run_times": {"this_property": ["Our DFT code, r²SCAN+rVV10 single point with electric field gradients, 2 runs (10 atoms, 800 eV cutoff): 66 s (768 k-points) and 1.9 min (1,620 k-points) on 16 vCPUs (AMD EPYC).", "Our DFT code, r²SCAN+rVV10 single point (10 atoms, 384 k-points): 47 s on 4 vCPUs (AMD EPYC).", "Together these used 51 vCPU-minutes."]}}